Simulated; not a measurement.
{"guest": "O", "face": "NiSi(111)", "about": "O on the face and between the atoms under it. That bears on whether it gathers at the face of a growing film of NiSi, or is buried in it. The face was cut from the crystal with a = 5.16, b = 3.36, c = 5.60 Å, with Ni and Si outermost.", "coverage": "8 O atoms in the cell, or 10.4 on each nm². One goes under the face while the others stay on their sites.", "method": "Plane-wave PAW DFT in VASP 6.6.1, with its usual datasets at 450 eV. rev-vdW-DF2 made the structures, from the proposals of the learned potential PET-MAD. RPBE, BEEF-vdW and r²SCAN+rVV10 are single points on those, with all lengths scaled to each one's own lattice. The face is an ideal one, in a small cell with no other defect, and energies are electronic unless they say otherwise. The slab is Ni36Si40, 10.7 Å thick with its lowest 26 atoms held, in a cell of 0.77 nm² by 24.3 Å. Its k-mesh is 2×3 shifted for structures and 4×5 shifted for energies, which are extrapolated from a Gaussian smearing of 0.2 eV, and have a dipole correction. The slab's runs have no spin, and each state was tested for a magnet from one start in rev-vdW-DF2. As the clean slab relaxed, an atom moved by 0.33 Å from the ideal cut. Against rev-vdW-DF2's, lengths are +1.0% in RPBE, +0.5% in BEEF-vdW, -0.8% in r²SCAN+rVV10. A depth is measured from the surface that a ball of radius 4 Å traces as it rolls over the film's nuclei. An atom is on the face where that is negative, shallow down to 2.15 Å, and deep from there to 4.3 Å.", "search": "PET-MAD relaxed 64 layers on the lone atom's sites, and DFT 4 of them. The layer is the lowest whose atoms all stay apart and on the face. It was then lowered by 1 move of a single atom to a better site on the face. The atom that goes under is PET-MAD's most weakly bound, among those whose removal moves no other by over 0.9 Å, if there are any. PET-MAD relaxed 480 starts of that atom, on the face and under it, and found 96 minima that leave the other atoms on their sites. DFT relaxed the lowest few of each zone. A zone's state is the lowest that ended there. Any structure in which whole planes of the film had slid was set aside, even if lower, since these values are for the unfaulted film. PET-MAD then tried 96 bands between near minima, and 48 pushes of the atom. A top is the highest saddle that DFT converged on the lowest route that was found between two states, and was followed down on both sides. A route may begin at any site on the face whose depth is less than −0.8 Å, since moves along the face are taken to be easier. A lower state or route may exist, and a hop this near the face needn't have the bulk's barrier. Last, as a test, each buried state with a film atom over 0.6 Å off its clean site was shaken at random, by about 0.08 Å an atom, and relaxed again. One such shake can miss an unstable state.", "known_errors": ["Our check against measurements, mostly quoted ones, had only lone atoms in pure metals, with no halogen and only two on a lattice site. It added the interstitials' zero-point energies. For the deepest H's energy against the enthalpy of solution in the bulk, in 14 cases (H), rev-vdW-DF2 was off by a mean 0.11 eV (24% of their mean size), and by 21% in the changes between them, which met our mark. The first figure is 42% in RPBE, 52% in BEEF-vdW and 23% in r²SCAN+rVV10. For the face's state against the deepest, beside the enthalpy of segregation, in 15 cases (C, S, Si and H), rev-vdW-DF2 was off by a mean 0.29 eV (23% of their mean size), and by 56% in the changes between them, which missed our mark. The first figure is 25% in RPBE, 25% in BEEF-vdW and 30% in r²SCAN+rVV10. Those on a lattice site were off by 0.70 eV (50%) and 0.75 eV (79%), against measurements that we had marked beforehand as weak.", "For the barriers against measured ones, most of which are of diffusion in the bulk and were set beside the inner hop's, in 15 cases (C, H, N and O), rev-vdW-DF2 was off by a mean 0.24 eV (18% of their mean size), and by 34% in the changes between them, which missed our mark. The first figure is 17% in RPBE, 19% in BEEF-vdW and 19% in r²SCAN+rVV10.", "In random samples, the differences between a case's states and tops moved by a mean 0.01 eV (1% of their mean size) and at most 0.10 eV, in 174 cases, with two more k-points each way in rev-vdW-DF2. Lone atoms' formation energies then moved by a mean 0.01 eV (1% of their mean size) and at most 0.14 eV, in 171 cases. The Bader charges' grid wasn't tested.", "Our DFT code, a second code with its own datasets, differed on the energies between states and tops by a mean 0.02 eV (1% of their mean size) and at most 0.14 eV, in 122 cases, and in r²SCAN+rVV10 by a mean 0.02 eV (1% of their mean size) and at most 0.15 eV, in 122 cases. It didn't repeat the formation energies.", "On lattice sites, a larger slab moved those differences in rev-vdW-DF2 by a mean 0.11 eV (13% of their mean size) and at most 0.53 eV, in 18 cases, and the formation energies by a mean 0.09 eV (5% of their mean size) and at most 0.59 eV, in 20 cases.", "Between the atoms, a larger slab moved those differences in rev-vdW-DF2 by a mean 0.08 eV (4% of their mean size) and at most 0.37 eV, in 9 cases, and the formation energies by a mean 0.05 eV (4% of their mean size) and at most 0.20 eV, in 9 cases.", "With three times the starts, on the same potential, 1 of 119 states and 1 of 15 tops were new or over 0.05 eV lower."], "states": {"on the face": {"mean_formation_energy_eV": {"from": "H2O less H2, in the gas", "rev-vdW-DF2": -1.22, "RPBE": -0.86, "BEEF-vdW": -1.17, "r²SCAN+rVV10": -1.37, "range": "0.51 eV, 44% of their mean size", "signs": "agree"}, "in_rev-vdW-DF2": {"depth_Å": -1.28, "height_over_the_clean_face's_outermost_atoms_Å": 1.04, "nearest_neighbours_Å": {"Si": [1.72, 1.72]}, "nearest_other_guest_Å": 2.61, "bader_charge_e": -1.51, "largest_move_of_a_film_atom_Å": 1.93, "strain_energy_of_the_film_without_its_guests_on_the_structures_mesh_eV": 4.84, "wavenumbers_cm-1": "329 544 598", "it_and_its_neighbours_Å": "O 0.00 0.00 1.04; Si 1.58 -0.34 0.46; Si -0.71 0.90 -0.24; O 2.34 1.13 0.71; O -2.83 -1.68 0.49; O 4.88 -2.30 1.19; O 2.35 -1.34 1.53; O 0.12 2.49 0.26; O -4.08 3.22 1.15; O 2.28 3.68 1.35"}}, "shallow": {"energy_over_that_on_the_face_eV": {"rev-vdW-DF2": 0.66, "RPBE": 0.64, "BEEF-vdW": 0.58, "r²SCAN+rVV10": 0.63, "range": "0.08 eV, 13% of their mean size", "signs": "agree"}, "in_rev-vdW-DF2": {"depth_Å": 0.65, "height_over_the_clean_face's_outermost_atoms_Å": -0.68, "nearest_neighbours_Å": {"Si": [1.62], "Ni": [1.97, 2.04]}, "nearest_other_guest_Å": 2.61, "bader_charge_e": -1.38, "largest_move_of_a_film_atom_Å": 1.92, "strain_energy_of_the_film_without_its_guests_on_the_structures_mesh_eV": 5.52, "wavenumbers_cm-1": "262 386 792", "it_and_its_neighbours_Å": "O 0.00 0.00 -0.68; Si -0.77 -0.07 0.74; Ni 0.84 1.69 -1.23; Ni -0.48 -0.04 -2.67; O -0.67 -1.57 1.33; O 4.46 3.62 0.52; O 2.06 2.77 1.32; O -0.41 3.65 1.60; O -2.46 0.08 0.48; O 3.85 0.89 1.17; O -0.14 1.09 1.68"}}, "deep": {"energy_over_that_on_the_face_eV": {"rev-vdW-DF2": 2.43, "RPBE": 2.4, "BEEF-vdW": 2.44, "r²SCAN+rVV10": 2.66, "range": "0.26 eV, 10% of their mean size", "signs": "agree"}, "in_rev-vdW-DF2": {"depth_Å": 3.15, "height_over_the_clean_face's_outermost_atoms_Å": -3.57, "nearest_neighbours_Å": {"Si": [1.69, 1.73], "Ni": [1.98]}, "nearest_other_guest_Å": 4.84, "bader_charge_e": -1.58, "largest_move_of_a_film_atom_Å": 2.01, "strain_energy_of_the_film_without_its_guests_on_the_structures_mesh_eV": 6.26, "wavenumbers_cm-1": "257 522 656", "it_and_its_neighbours_Å": "O 0.00 0.00 -3.57; Si -0.42 0.20 -5.20; Si 0.31 -1.66 -3.21; Ni -0.55 0.64 -1.79; O -0.35 -0.66 1.21; O 5.06 -3.31 0.59; O 2.14 3.54 1.34; O 0.11 -3.14 1.58; O -2.45 0.75 0.60; O 3.90 1.59 1.23; O -0.05 1.87 1.43"}}}, "barriers": {"rates": "By transition-state theory for one atom, at kT/h over the highest in free energy of the top and the two states, with no tunnelling or count of equivalent paths. Only that atom vibrates, harmonically and as in rev-vdW-DF2, with modes under 50 cm⁻¹ raised to that. At a top it has the two modes across its own motion.", "°C": [200, 300, 400], "from the face to the shallow state": {"route": "PET-MAD's route has 2 saddles, of which DFT tried the highest 2. DFT tried the tops of 3 routes.", "inward": {"barrier_eV": {"rev-vdW-DF2": 1.26, "RPBE": 1.22, "BEEF-vdW": 1.23, "r²SCAN+rVV10": 1.38, "range": "0.16 eV, 13% of their mean size"}, "rev-vdW-DF2_zero_point_change_to_the_top_eV": -0.03, "rev-vdW-DF2_prefactor_at_300_°C_per_s": "8.2e+12", "log10_rate_constant_per_s": {"rev-vdW-DF2": [-0.3, 2.0, 3.7], "RPBE": [0.2, 2.4, 4.0], "BEEF-vdW": [0.0, 2.3, 3.9], "r²SCAN+rVV10": [-1.6, 1.0, 2.8], "range": [1.8, 1.4, 1.2]}}, "outward": {"barrier_eV": {"rev-vdW-DF2": 0.6, "RPBE": 0.58, "BEEF-vdW": 0.65, "r²SCAN+rVV10": 0.75, "range": "0.17 eV, 26% of their mean size"}, "rev-vdW-DF2_zero_point_change_to_the_top_eV": -0.03, "rev-vdW-DF2_prefactor_at_300_°C_per_s": "6.5e+12", "log10_rate_constant_per_s": {"rev-vdW-DF2": [6.6, 7.8, 8.5], "RPBE": [6.9, 7.9, 8.7], "BEEF-vdW": [6.1, 7.3, 8.1], "r²SCAN+rVV10": [5.0, 6.4, 7.4], "range": [1.9, 1.5, 1.3]}}, "top_in_rev-vdW-DF2": {"depth_Å": -0.55, "height_over_the_clean_face's_outermost_atoms_Å": 0.28, "nearest_neighbours_Å": {"Si": [1.69, 1.69]}, "nearest_other_guest_Å": 2.53, "bader_charge_e": -1.59, "largest_move_of_a_film_atom_Å": 1.89, "strain_energy_of_the_film_without_its_guests_on_the_structures_mesh_eV": 6.15, "wavenumbers_cm-1": "355 656", "it_and_its_neighbours_Å": "O 0.00 0.00 0.28; Si 0.89 -1.24 -0.44; Si -1.58 0.44 0.69; O -2.08 -1.00 1.31; O 3.69 -3.13 0.50; O 0.82 3.54 1.31; O -1.25 -3.37 1.61; O -3.34 0.80 0.26; O 2.76 1.79 1.29; O -1.27 1.71 1.67"}, "minima_on_its_two_sides_in_rev-vdW-DF2": {"outer": {"is": "on the face", "depth_Å": -0.82, "eV_against_the_top_on_the_structures_mesh": -1.0}, "inner": {"is": "with a further guest on another site", "depth_Å": 0.21, "eV_against_the_top_on_the_structures_mesh": -0.36}}}, "from the shallow state to the deep state": "Unknown, which doesn't show that it's high. The path has a hump, at which no saddle was found."}, "doubts": ["Some of these results are doubtful; see the notes after them."], "notes_on_the_results": {"doubts": ["The layer has rebuilt the face, with one of the film's atoms 1.9 Å off its clean site. The film's sites are counted from that form, and other such forms may be lower.", "The shallow state isn't the lowest that was found. A structure with a further guest on another site lies 0.31 eV lower, in rev-vdW-DF2 on the structures' mesh, and such structures weren't sought for themselves."]}, "run_times": ["rev-vdW-DF2 single points on a crystal at several volumes in VASP (8 atoms): 1,259 s on 16 vCPUs (AMD EPYC).", "RPBE single points on a crystal at several volumes in VASP (8 atoms): 200 s on 16 vCPUs (AMD EPYC).", "BEEF-vdW single points on a crystal at several volumes in VASP (8 atoms): 592 s on 16 vCPUs (AMD EPYC).", "r²SCAN+rVV10 single points on a crystal at several volumes in VASP (8 atoms): 719 s on 16 vCPUs (AMD EPYC).", "a search with the learned potential PET-MAD, 10 runs (76 to 84 atoms): 27 to 10,467 s each on 16 vCPUs (AMD EPYC, Intel Xeon).", "rev-vdW-DF2 relaxation of a slab in VASP, with the learned potential PET-MAD choosing the steps, 23 runs (76 to 84 atoms): 436 to 3,889 s each on 16 vCPUs (AMD EPYC, Intel Xeon).", "rev-vdW-DF2 single point on a slab in VASP, with Bader's charges by critic2, 7 runs (76 to 84 atoms): 687 to 1,314 s each on 16 vCPUs (AMD EPYC, Intel Xeon).", "RPBE, BEEF-vdW and r²SCAN+rVV10 single points on a slab in VASP, 5 runs (76 to 84 atoms): 3,671 to 7,095 s each on 16 vCPUs (AMD EPYC, Intel Xeon).", "rev-vdW-DF2 test for spin in VASP (76 atoms): 4,757 s on 16 vCPUs (AMD EPYC).", "rev-vdW-DF2 test for spin, force constants of a guest, and single point without it in VASP, 4 runs (84 atoms): 1,619 to 5,449 s each on 16 vCPUs (AMD EPYC, Intel Xeon).", "rev-vdW-DF2 search for a saddle in VASP, with the learned potential PET-MAD choosing the steps, 9 runs (84 atoms): 782 to 2,010 s each on 16 vCPUs (AMD EPYC).", "rev-vdW-DF2 relaxations from a saddle's two sides in VASP, with the learned potential PET-MAD choosing the steps, 2 runs (84 atoms): 2,505 to 2,803 s each on 16 vCPUs (AMD EPYC).", "rev-vdW-DF2 band between two minima in VASP, with the learned potential PET-MAD choosing the steps (84 atoms): 7,493 s on 32 vCPUs (Intel Xeon).", "rev-vdW-DF2 relaxation of a molecule, and its single points in four functionals, in VASP, 2 runs (2 to 3 atoms): 132 to 209 s each on 16 vCPUs (AMD EPYC)."]}